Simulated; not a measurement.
{"formula": "Sc2Mg5Zn", "space_group": "Amm2", "property": "relaxed structure and formation energy", "method": {"name": "r²SCAN", "program": "dft", "known_error": "On alloys and other crystals with few anions or none in our tests, it missed measured formation enthalpies by 0.05 eV per atom and volumes by 1.5% on average. Its competing phases and elements may have used any of our builds. Put on one zero, their energies agreed within 0.13 meV per atom in nine of ten, but about one magnetic run in fifty ended in another state."}, "notes": ["A learned potential took the relaxation's first steps, and DFT finished it. No distortion of lower symmetry was looked for, except any that an order of spins or orbitals brings, so the crystal may be unstable against one.", "The hull is built from a list of measured and predicted phases of these elements, in the same method. Most of those were relaxed by a learned potential and then loosely by DFT, which in a few left the potential's cell as it was.", "In our tests the cohesive energies of 22 transition metals missed by 0.4 eV per atom on average, and a compound carries its elements' errors in proportion.", "The states at the Fermi level are averaged over about 0.1 eV.", "A label such as Sc1 counts that element's sites, in the structure's order.", "The formation energy is relative to hcp Sc (ferromagnetic in r²SCAN, unlike the real metal; the moments lower that metal by about 40 meV per Sc atom), hcp Mg and hcp Zn.", "Our list of phases has no other structure of this formula, so none was compared."], "structure": {"cell": {"a": 4.948, "b": 6.185, "c": 11.187}, "sites": [["Sc", "2a", 0, 0, 0], ["Sc", "2b", 0.5, 0, 0.3552], ["Mg", "2a", 0, 0, 0.514], ["Mg", "4d", 0, 0.2474, 0.7598], ["Mg", "4e", 0.5, 0.2493, 0.6026], ["Zn", "2b", 0.5, 0, 0.8543]], "relaxed_in": "r²SCAN", "before_relaxation": {"source": "a calculated one from the Open Quantum Materials Database", "space_group": "Amm2", "cell": {"a": 4.959, "b": 6.223, "c": 11.147}, "sites": [["Sc", "2a", 0, 0, 0], ["Sc", "2b", 0.5, 0, 0.35], ["Mg", "2a", 0, 0, 0.5101], ["Mg", "4d", 0, 0.247, 0.758], ["Mg", "4e", 0.5, 0.2489, 0.5981], ["Zn", "2b", 0.5, 0, 0.8528]]}}, "values": {"formation_energy_eV_per_atom": -0.064, "energy_above_hull_meV_per_atom": 54, "cohesive_energy_eV_per_atom": 2.32, "band_gap_eV": 0.0, "states_at_fermi_level_per_eV_per_atom": 0.73, "unenhanced_sommerfeld_coefficient_mJ_per_K2_per_mol_of_atoms": 1.72, "density_g_per_cm3": 2.69, "volume_Å3_per_atom": 21.4, "magnetic_order": "none", "dimensions_of_bonding": 3, "is_polar": true, "nearest_neighbours_Å": {"Sc–Zn": 2.96, "Mg–Mg": 3.04, "Sc–Mg": 3.05}, "neighbours": {"Sc1": "2 Zn at 2.96 Å and 10 Mg at 3.09 to 3.30 Å [anticuboctahedron]", "Sc2": "10 Mg at 3.05 to 3.22 Å and 2 Zn at 3.09 Å [anticuboctahedron]", "Mg1": "4 Sc (2 at 3.05 and 2 at 3.10 Å) and 8 Mg (4 at 3.08, 2 at 3.15 and 2 at 3.24 Å) [anticuboctahedron]", "Mg2": "6 Mg at 3.04 to 3.24 Å, 4 Sc (1 at 3.09, 2 at 3.11 and 1 at 3.30 Å) and 2 Zn at 3.10 Å [anticuboctahedron]", "Mg3": "6 Mg (2 at 3.04, 3 at 3.08 and 1 at 3.10 Å), 4 Sc (2 at 3.14, 1 at 3.17 and 1 at 3.22 Å) and 2 Zn at 3.18 and 3.21 Å [anticuboctahedron]", "Zn": "4 Sc (2 at 2.96 and 2 at 3.09 Å) and 8 Mg (4 at 3.10, 2 at 3.18 and 2 at 3.21 Å) [anticuboctahedron]"}, "lowest_mixture_of_other_formulas": [{"formula": "ScMg7", "space_group": "I4/mmm", "share_of_atoms": 0.5, "formation_energy_eV_per_atom": -0.017, "structure_is_from": "Alexandria"}, {"formula": "ScMg3", "space_group": "P6_3/mmc", "share_of_atoms": 0.25, "formation_energy_eV_per_atom": -0.033, "structure_is_from": "the Materials Project"}, {"formula": "ScZn", "space_group": "Pm-3m", "share_of_atoms": 0.25, "formation_energy_eV_per_atom": -0.407, "structure_is_from": "the Materials Project"}], "energy_above_that_mixture_meV_per_atom": 54}, "notes_on_the_results": {"notes": ["No lower state came from starting with parallel or opposed spins."]}, "run_times": {"relaxation_and_ground_state": ["The learned potential PET-MAD, first guess at the structure, which DFT may not use (8 atoms): 13 s on 4 vCPUs (Intel Xeon).", "r²SCAN single point, 9 runs (8 atoms): from 10 s (192 k-points, light settings) to 21 s (192 k-points, spin-polarised, light settings) on 4 vCPUs (AMD EPYC), summing to 2.5 min.", "r²SCAN single point, 4 runs (16 atoms, spin-polarised, light settings): from 11 s (96 k-points) to 22 s (126 k-points) on 16 vCPUs (AMD EPYC), summing to 60 s.", "r²SCAN relaxation, 2 runs (8 atoms): 11 s (504 k-points, 4 steps) and 13 s (252 k-points, 5 steps) on 16 vCPUs (AMD EPYC).", "r²SCAN single point with band energies (8 atoms, 280 k-points, bands at 218 k-points): 15 s on 16 vCPUs (AMD EPYC).", "Together these used 37 vCPU-minutes."]}}